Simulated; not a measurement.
{"formula": "BaYMgNbO6", "space_group": "P1", "property": "refractive index and optical absorption", "method": {"name": "r²SCAN by independent particles, moved to HSE06's gap, without excitons, local fields, phonons or spin–orbit coupling", "program": "dft", "known_error": "In our tests on 54 crystals with direct gaps over 1.2 eV, it missed the refractive index measured below the gap by 3% on average, while Abbe numbers were about a quarter too high, and absorption near the edge was often only half the measured."}, "notes": ["The onsets share the error of HSE06's gap. In our tests on 35 oxides of early transition metals to which it gave over 4 eV, HSE06's gap was always wider than the measured one, mostly an edge of absorption, by 1.0 eV on average.", "Coordinates of k are in the reciprocal axes of the conventional cell.", "The remaining notes are on the crystal's structure and ground state.", "In a wide-gap oxide of Ti, V, Nb, Ta, Mo or W, the gap in r²SCAN is typically 0 to 15% below the measured edge of absorption, by our tests."], "values": {"refractive_index_at_long_wavelengths": 2.05, "electronic_permittivity": 4.22, "refractive_index_at_589_nm": 2.1, "refractive_index_at_589_nm_by_polarisation": {"at 60° from b": 2.08, "at 23° from c": 2.1, "at 30° from a": 2.11}, "birefringence_at_long_wavelengths": 0.026, "birefringence_at_589_nm": 0.029, "abbe_number": 33, "onset_of_direct_absorption_at_1_per_μm_eV": 5.17, "onset_above_band_gap_eV": 0.15, "onset_of_direct_absorption_at_10_per_μm_eV": 5.37, "direct_absorption_at_589_nm_per_μm": 0, "efficiency_of_an_ideal_solar_cell_0.5_μm_thick_by_direct_absorption_percent": 0.0}, "structure": {"cell": {"a": 5.632, "b": 5.629, "c": 5.639, "alpha": 90.72, "beta": 118.94, "gamma": 119.8}, "sites": [["Ba", "1a", 0, 0, 0], ["Y", "1a", 0.003, 0.5294, 0.4745], ["Mg", "1a", 0.5039, 0.2551, 0.7528], ["Nb", "1a", 0.5042, 0.7502, 0.2547], ["O", "1a", 0.0132, 0.5259, 0.0676], ["O", "1a", 0.4436, 0.901, 0.9331], ["O", "1a", 0.4495, 0.5404, 0.5339], ["O", "1a", 0.5078, 0.4574, 0.0699], ["O", "1a", 0.6213, 0.1138, 0.4898], ["O", "1a", 0.9969, 0.9389, 0.4874]], "relaxed_in": "r²SCAN", "starting_structure": "a calculated one from the Alexandria database"}, "ground_state": {"method": "r²SCAN", "program": "dft", "energy_above_hull_meV_per_atom": 87, "magnetic_order": "none"}, "notes_on_the_results": {"notes": ["Every transition is moved up by 1.07 eV, which makes the least direct gap 5.15 eV, as in HSE06. The band gap in HSE06 is 5.02 eV, and without phonons nothing is absorbed between the two.", "The transition across r²SCAN's least direct gap, at a point near k = (−0.37, 0.04, 0.36), is weak: its Kane energy 2|p|²/m is 0.06 eV, as a mean over polarisations. The first transition at that point whose mean Kane energy is 1 eV or more lies 0.91 eV higher.", "Some polarisation reaches 1 per μm at 5.15 eV, and at 5.24 eV all of them do, a spread of 0.09 eV. The first polarisation lies at 53° from c and the last at 48° from b, 88° apart.", "Up to 12 eV, the mean ε₂, smoothed by 0.1 eV, has peaks of 5.3 at 6.3 eV and 6.8 at 10.8 eV."]}, "run_times": {"this_property": ["HSE06 single point with band energies (10 atoms, 48 k-points, bands at 7 k-points): 12 s on 16 vCPUs (AMD EPYC).", "r²SCAN single point with independent-particle optics (10 atoms, 5×5×5 k-mesh, 84 bands, k·p interpolation between the k-points): 56 s on 4 vCPUs (AMD EPYC).", "r²SCAN single point with independent-particle optics (10 atoms, 5×5×5 k-mesh, 1 k-point for the optics, 33 empty bands): 28 s on 4 vCPUs (AMD EPYC).", "Together these used 8.8 vCPU-minutes."]}}